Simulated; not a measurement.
{"formula": "Sr2Au4InAl3", "space_group": "P-4m2", "property": "optical response and colour of a metal", "method": {"name": "r²SCAN", "program": "dft", "known_error": "In our tests on 21 metals, its reflectance near 633 nm missed the measured one by 4 percentage points in the median, but by 19 to 28 in copper, TiN and AuAl₂, and in an earlier test by 38 in VN."}, "notes": ["The spectrum is that of independent particles, without local fields or spin–orbit coupling. The free electrons' damping isn't calculated, but taken as 0.1 eV. The transitions between bands are smeared by 0.1 eV, and their lifetimes, which would smooth peaks and dips, are left out.", "A reflectance is a flat surface's at normal incidence, and the colour is that of its mirror reflection in daylight. They and ε are means over polarisations. The film is free-standing and has that mean ε, and the sunlight is AM1.5G. The sphere is far smaller than the wavelength, and a value for a range is a mean over photon energy. The dip is the lowest clear local minimum from 390 to 750 nm, and its place is only rough.", "r²SCAN puts the filled d bands of Au too high, so any transitions from them begin too low, in a true metal by some tenths of an eV.", "The lowest plasmon is taken as the first energy at which ε₁ rises through zero with an ε₂ under 2, or under 5 if that zero is sharp. The strongest peak of energy loss can lie far higher. Over 8 eV ε₁ often grazes zero, so the plasmon can be many eV wide, and another zero could have counted. Its energy hasn't been tested against measurement."], "values": {"unscreened_plasma_energy_of_free_electrons_eV": 5.02, "least_unscreened_plasma_energy_over_polarisations_eV": 3.18, "polarisation_of_plasmon_and_onset": "across c", "lowest_plasmon_eV": 8.36, "interband_onset_eV": null, "reflectance_percent": {"450 nm": 67, "550 nm": 74, "633 nm": 68, "650 nm": 68}, "permittivity_at_633_nm": {"ε1": -12, "ε2": 19}, "dip_in_reflectance": {"wavelength_nm": 670, "reflectance_percent": 68}, "interband_ε2": {"0.5 eV": 113, "0.75 eV": 56, "1 eV": 34, "1.25 eV": 26, "1.5 eV": 23, "2 eV": 19, "3 eV": 5.1, "5 eV": 5.3}, "plasmonic_quality_−ε1/ε2_at_633_nm": 0.62, "colour_CIELAB": {"L*": 88, "a*": -5, "b*": 4, "C*": 6}, "sunlight_absorbed_by_an_opaque_piece_percent": 28, "daylight_through_a_10_nm_film_percent": 27, "width_of_hyperbolic_range_eV": 0.0, "absorption_of_a_small_sphere_in_water_um2_per_um3": {"400 to 700 nm": 26, "700 to 1350 nm": 4.3}, "mean_interband_ε2_from_800_to_2500_nm": 46}, "structure": {"cell": {"a": 4.532, "c": 10.764}, "sites": [["Sr", "2g", 0, 0.5, 0.2442], ["Au", "1a", 0, 0, 0], ["Au", "1b", 0.5, 0.5, 0], ["Au", "2g", 0, 0.5, 0.645], ["In", "1c", 0.5, 0.5, 0.5], ["Al", "1d", 0, 0, 0.5], ["Al", "2g", 0, 0.5, 0.8818]], "relaxed_in": "r²SCAN", "starting_structure": "a calculated one from the Alexandria database"}, "ground_state": {"method": "r²SCAN", "program": "dft", "energy_above_hull_meV_per_atom": 21, "magnetic_order": "none"}, "notes_on_the_results": {"notes": ["The free electrons' plasma energy is 5.02 eV (5.7 across c and 3.2 along c). The plasmon is given for light polarised across c, where the crystal conducts best. With the transitions between bands, the lowest plasmon lies at 8.36 eV, where that polarisation's ε₁ rises through zero and ε₂, with the free electrons' part, is 1.8. By axis, the lowest plasmons are: none under 8 eV across c and 3.28 eV (a zero at 0.25 eV is too damped) along c.", "Up to 8 eV, the mean ε₂ of the transitions between bands has a local peak of 112 at 0.5 eV. For light polarised across c, the ε₂ of the transitions between bands is already over 1 at 0.3 eV, the lowest energy that is looked at, so no onset is given. A clear window, in which it stays under 1 just above the plasmon, is looked for only where the plasmon lies under 5 eV.", "At 633 nm, depending on the polarisation, it reflects 66% across c and 74% along c, a contrast of 8 points.", "The absorption of a small sphere of it in water has no strong, clear peak between 0.5 and 5 eV, but rises to 76 μm² per μm³ by 5 eV. The sphere's plasmon needs ε₁ near −3.5 and a small ε₂.", "From 3.94 eV to 4.77 eV, ε₁ is negative for one polarisation and positive for another, and that is the widest of several such stretches. But to count as hyperbolic it has to be larger in size than ε₂ in both, and no such range is 0.05 eV wide. Within that stretch it comes nearest at 4.32 eV, where ε is −1.7 + 4.0i across c and 2.1 + 5.5i along c."]}, "run_times": {"this_property": ["r²SCAN single point with independent-particle optics (10 atoms, 256 k-points, 128-point k-mesh for the optics, 136 bands, k·p interpolation between the k-points): 74 s on 4 vCPUs (AMD EPYC)."]}}